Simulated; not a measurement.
{"formula": "Zr3InN", "space_group": "C2/m", "property": "relaxed structure and formation energy", "method": {"name": "r²SCAN", "program": "dft", "known_error": "On compounds other than oxides and halides in our tests, it missed measured formation enthalpies by 0.06 eV per atom and volumes by 1.6% on average. Its competing phases and elements may have used any of our builds. Put on one zero, their energies agreed within 0.13 meV per atom in nine of ten, but about one magnetic run in fifty ended in another state."}, "notes": ["A learned potential took the relaxation's first steps, and DFT finished it. No distortion of lower symmetry was looked for, except any that an order of spins or orbitals brings, so the crystal may be unstable against one.", "The hull is built from a list of measured and predicted phases of these elements, in the same method. Most of those were relaxed by a learned potential and then loosely by DFT, which in a few left the potential's cell as it was.", "In our tests the cohesive energies of 22 transition metals missed by 0.4 eV per atom on average, and a compound carries its elements' errors in proportion.", "The states at the Fermi level are averaged over about 0.1 eV.", "A label such as Zr1 counts that element's sites, in the structure's order.", "The formation energy is relative to ω-Zr (lower in r²SCAN than its usual form), tetragonal In and N₂ molecules."], "values": {"formation_energy_eV_per_atom": -0.993, "energy_above_hull_meV_per_atom": 66, "cohesive_energy_eV_per_atom": 5.85, "band_gap_eV": 0.0, "states_at_fermi_level_per_eV_per_atom": 0.38, "unenhanced_sommerfeld_coefficient_mJ_per_K2_per_mol_of_atoms": 0.9, "density_g_per_cm3": 7.16, "volume_Å3_per_atom": 18.67, "magnetic_order": "none", "dimensions_of_bonding": 3, "is_polar": false, "nearest_neighbours_Å": {"Zr–N": 2.24, "In–In": 2.96}, "neighbours": {"Zr1": "2 N at 2.24 and 2.27 Å (92° apart), 3 In (2 at 3.02 and 1 at 3.45 Å) and 9 Zr at 3.13 to 3.36 Å", "Zr2": "1 N at 2.26 Å, 5 In (2 at 3.01, 1 at 3.18 and 2 at 3.26 Å) and 7 Zr at 3.14 to 3.36 Å", "Zr3": "3 N (1 at 2.27 and 2 at 2.28 Å), 11 Zr at 3.04 to 3.59 Å and 1 In at 3.17 Å", "In": "3 In (1 at 2.96 and 2 at 3.65 Å) and 9 Zr at 3.01 to 3.45 Å", "N": "6 Zr at 2.24 to 2.28 Å [NZr₆ octahedron, angles 84 to 96°]"}, "lowest_mixture_of_other_formulas": [{"formula": "Zr2N", "space_group": "P4_2/mnm", "share_of_atoms": 0.36, "formation_energy_eV_per_atom": -1.38, "structure_is_from": "the Materials Project"}, {"formula": "Zr5In3", "space_group": "I4/mcm", "share_of_atoms": 0.32, "formation_energy_eV_per_atom": -0.375, "structure_is_by_analogy": true}, {"formula": "Zr2InN", "space_group": "P6_3/mmc", "share_of_atoms": 0.32, "formation_energy_eV_per_atom": -1.223, "structure_is_from": "the Materials Project"}], "energy_above_that_mixture_meV_per_atom": 15}, "structure": {"cell": {"a": 10.627, "b": 4.539, "c": 8.462, "beta": 113.84}, "sites": [["Zr", "4i", 0.1089, 0, 0.1916], ["Zr", "4i", 0.1368, 0, 0.6713], ["Zr", "4i", 0.3541, 0, 0.056], ["In", "4i", 0.3969, 0, 0.5763], ["N", "4i", 0.1211, 0, 0.9299]], "relaxed_in": "r²SCAN", "before_relaxation": {"source": "a calculated one from the Alexandria database", "space_group": "C2/m", "cell": {"a": 10.664, "b": 4.576, "c": 8.505, "beta": 114.15}, "sites": [["Zr", "4i", 0.1093, 0, 0.1916], ["Zr", "4i", 0.1358, 0, 0.6716], ["Zr", "4i", 0.355, 0, 0.0565], ["In", "4i", 0.3945, 0, 0.5748], ["N", "4i", 0.1219, 0, 0.9307]]}}, "notes_on_the_results": {"notes": ["Through its 2 N, Zr1 shares an edge with 1 Zr, and corners with 8 Zr (Zr–N–Zr 90 to 179°). Through its 1 N, Zr2 shares corners with 5 Zr (Zr–N–Zr 88 to 179°). Through its 3 N, Zr3 shares edges with 2 Zr, and corners with 11 Zr (Zr–N–Zr 88 to 179°). That count leaves out In.", "The crystal lies 66 meV per atom above another structure of this formula, one built by analogy with a form of Zr₃AlN, in space group Cmcm. That structure has a formation energy of −1.060 eV per atom and 18.5 Å³ per atom, and is listed with 10 atoms in its primitive cell. On its own mesh of k-points, that structure's gap is zero in r²SCAN.", "No lower state came from starting with parallel or opposed spins."]}, "run_times": {"relaxation_and_ground_state": ["The learned potential PET-MAD, first guess at the structure, which DFT may not use (10 atoms): 12 s on 4 vCPUs (Intel Xeon).", "r²SCAN single point, 4 runs (10 atoms): from 11 s (60 k-points, spin-polarised) to 20 s (240 k-points, light settings) on 4 vCPUs, summing to 65 s.", "r²SCAN single point, 9 runs: from 7 s (10 atoms, 192 k-points, spin-polarised, light settings) to 32 s (20 atoms, 120 k-points, spin-polarised, light settings) on 16 vCPUs (AMD EPYC), summing to 2.1 min.", "r²SCAN relaxation (10 atoms, 192 k-points, 7 steps): 12 s on 16 vCPUs (AMD EPYC).", "r²SCAN single point with band energies (10 atoms, 240 k-points, bands at 369 k-points): 15 s on 16 vCPUs (AMD EPYC).", "Together these used 47 vCPU-minutes."]}}